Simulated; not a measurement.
{"formula": "Sr4InGe3", "space_group": "Pmm2", "property": "relaxed structure and formation energy", "method": {"name": "r²SCAN", "program": "dft", "known_error": "On alloys and other crystals with few anions or none in our tests, it missed measured formation enthalpies by 0.05 eV per atom and volumes by 1.5% on average. Its competing phases and elements may have used any of our builds. Put on one zero, their energies agreed within 0.13 meV per atom in nine of ten, but about one magnetic run in fifty ended in another state."}, "notes": ["A learned potential took the relaxation's first steps, and DFT finished it. No distortion of lower symmetry was looked for, except any that an order of spins or orbitals brings, so the crystal may be unstable against one.", "The hull is built from a list of measured and predicted phases of these elements, in the same method. Most of those were relaxed by a learned potential and then loosely by DFT, which in a few left the potential's cell as it was.", "The states at the Fermi level are averaged over about 0.1 eV.", "A label such as Sr1 counts that element's sites, in the structure's order.", "The formation energy is relative to fcc Sr (ferromagnetic in r²SCAN, unlike the real metal; the moments lower that metal by about 8 meV per Sr atom), tetragonal In and diamond Ge.", "Our list of phases has no other structure of this formula, so none was compared."], "structure": {"cell": {"a": 4.343, "b": 4.842, "c": 11.672}, "sites": [["Sr", "1a", 0, 0, 0], ["Sr", "1b", 0, 0.5, 0.4846], ["Sr", "1c", 0.5, 0, 0.2644], ["Sr", "1d", 0.5, 0.5, 0.7697], ["In", "1a", 0, 0, 0.6961], ["Ge", "1b", 0, 0.5, 0.1977], ["Ge", "1c", 0.5, 0, 0.549], ["Ge", "1d", 0.5, 0.5, 0.0626]], "relaxed_in": "r²SCAN", "before_relaxation": {"source": "a calculated one, made by putting other elements into a structure from the Materials Project or the Crystallography Open Database and relaxing it with the learned potential PET-OMat", "space_group": "Pmm2", "cell": {"a": 4.404, "b": 4.853, "c": 11.721}, "sites": [["Sr", "1a", 0, 0, 0], ["Sr", "1b", 0, 0.5, 0.4831], ["Sr", "1c", 0.5, 0, 0.2633], ["Sr", "1d", 0.5, 0.5, 0.7706], ["In", "1a", 0, 0, 0.6961], ["Ge", "1b", 0, 0.5, 0.1975], ["Ge", "1c", 0.5, 0, 0.5483], ["Ge", "1d", 0.5, 0.5, 0.0629]]}}, "values": {"formation_energy_eV_per_atom": -0.686, "energy_above_hull_meV_per_atom": 3, "cohesive_energy_eV_per_atom": 3.34, "band_gap_eV": 0.0, "states_at_fermi_level_per_eV_per_atom": 0.23, "unenhanced_sommerfeld_coefficient_mJ_per_K2_per_mol_of_atoms": 0.54, "density_g_per_cm3": 4.62, "volume_Å3_per_atom": 30.68, "magnetic_order": "none", "dimensions_of_bonding": 3, "is_polar": true, "nearest_neighbours_Å": {"Ge–Ge": 2.68, "In–Ge": 2.77, "Sr–Ge": 3.32, "Sr–In": 3.36}, "neighbours": {"Sr1": "6 Ge (4 at 3.33 and 2 at 3.34 Å), 1 In at 3.55 Å and 8 Sr (2 at 3.77, 4 at 4.22 and 2 at 4.34 Å)", "Sr2": "5 Ge (4 at 3.34 and 1 at 3.35 Å), 2 In at 3.46 Å and 6 Sr (2 at 3.97 and 4 at 4.15 Å)", "Sr3": "7 Ge (1 at 3.32, 4 at 3.34 and 2 at 3.38 Å) and 6 Sr (2 at 3.77 and 4 at 4.15 Å)", "Sr4": "4 In at 3.36 Å, 3 Ge (1 at 3.42 and 2 at 3.54 Å) and 8 Sr (2 at 3.97, 4 at 4.22 and 2 at 4.34 Å)", "In": "2 Ge at 2.77 Å (103° apart) and 7 Sr (4 at 3.36, 2 at 3.46 and 1 at 3.55 Å)", "Ge1 and Ge3": "2 Ge at 2.68 Å (108° apart) and 7 Sr at 3.33 to 3.42 Å", "Ge2": "2 In at 2.77 Å (103° apart) and 7 Sr (1 at 3.32, 4 at 3.34 and 2 at 3.54 Å)"}, "lowest_mixture_of_other_formulas": [{"formula": "SrGe", "space_group": "Cmcm", "share_of_atoms": 0.625, "formation_energy_eV_per_atom": -0.721, "structure_is_from": "the Materials Project"}, {"formula": "Sr2Ge", "space_group": "Pnma", "share_of_atoms": 0.188, "formation_energy_eV_per_atom": -0.649, "structure_is_from": "the Materials Project"}, {"formula": "SrIn2", "space_group": "P6_3/mmc", "share_of_atoms": 0.188, "formation_energy_eV_per_atom": -0.621, "structure_is_from": "the Materials Project"}], "energy_above_that_mixture_meV_per_atom": 3}, "notes_on_the_results": {"notes": ["No moments survive from a start with parallel spins."]}, "run_times": {"relaxation_and_ground_state": ["r²SCAN single point, 4 runs (8 atoms): from 13 s (128 k-points, light settings) to 35 s (336 k-points) on 4 vCPUs (AMD EPYC), summing to 92 s.", "r²SCAN relaxation (8 atoms, 180 k-points, 5 steps): 13 s on 16 vCPUs (AMD EPYC).", "r²SCAN single point with band energies (8 atoms, 192 k-points, bands at 186 k-points): 15 s on 16 vCPUs (AMD EPYC).", "Together these used 14 vCPU-minutes."]}}